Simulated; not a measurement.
{"formula": "Ni2GaO2(BO3)", "space_group": "Pbam", "property": "phonon spectrum", "method": {"name": "harmonic phonons by finite displacements in r²SCAN+U", "program": "The DFT code for the forces and phonopy 4.13 for the interpolation, with our own scripts for the force constants and sums", "known_error": "In our tests of r²SCAN on magnetic insulators, mostly with a U, the highest optical frequency at Γ, without any longitudinal shift, was typically 1% from the measured one and at worst 35% (17 crystals), and the entropy, which lacks the spins' part, up to 22% too low (4)."}, "notes": ["The force constants are from frozen waves at 10 distinct wavevectors, on a superlattice that is at least 11 Å across.", "The LO–TO splitting is from Born charges and ε∞ found by perturbation theory with PBEsol+U, on the crystal as relaxed in PBEsol+U, with a U of 6.2 eV on Ni, so the longitudinal modes and the highest frequency are less sure than the rest.", "The optical frequencies at Γ are without the shift of the longitudinal modes.", "The sums over the modes are given whether or not the crystal survives to each temperature, and leave out anharmonicity, thermal expansion and the spins' part.", "An instability between the calculated wavevectors could be missed, as could a weak one to a uniform strain.", "The Debye temperature is that of a Debye spectrum with the same mean frequency, and can lie far from the usual one, which rests on the sound waves.", "The dispersion's lines are in the reciprocal axes of the conventional cell, and run from Γ up to the wave that doubles the primitive cell. A point with * is interpolated, which is least sure for the lowest branches, and can make a real mode imaginary. At ζ = 0 the longitudinal modes have their shift for that direction. Only the lowest and the highest modes are listed, and … stands for the rest.", "Wavevectors q are in the reciprocal axes of the conventional cell.", "The remaining notes are on the crystal's structure and ground state.", "In our tests on oxides of divalent Mn or Ni, the gap in r²SCAN with a U was mostly too narrow, by up to 1.8 eV.", "r²SCAN+U can choose the wrong magnetic order, or give one to a crystal that really has none."], "structure": {"cell": {"a": 9.255, "b": 12.168, "c": 2.964}, "sites": [["Ni", "2a", 0, 0, 0], ["Ni", "2d", 0, 0.5, 0.5], ["Ni", "4g", 0.0012, 0.2816, 0], ["Ga", "4h", 0.2385, 0.8841, 0.5], ["B", "4h", 0.2288, 0.1389, 0.5], ["O", "4g", 0.11, 0.8567, 0], ["O", "4g", 0.1205, 0.4215, 0], ["O", "4h", 0.1231, 0.6403, 0.5], ["O", "4h", 0.1523, 0.0411, 0.5], ["O", "4h", 0.1543, 0.2376, 0.5]], "relaxed_in": "r²SCAN+U (U = 2.4 eV on Ni)", "starting_structure": "a measured one from the Crystallography Open Database"}, "values": {"has_imaginary_modes": false, "highest_frequency_cm-1": 1362, "optical_frequencies_at_gamma_cm-1": [71, 91, 98, 122, 124, 124, 129, 130, 148, 151, 153, 155, 160, 165, 170, 171, 176, 178, 178, 182, 198, 201, 210, 227, 234, 250, 252, 258, 264, 267, 275, 277, 281, 285, 288, 296, 297, 300, 301, 308, 310, 312, 317, 323, 324, 325, 328, 328, 334, 351, 352, 354, 359, 362, 363, 369, 369, 374, 380, 385, 387, 436, 440, 452, 459, 469, 474, 476, 478, 482, 486, 499, 514, 534, 547, 547, 582, 603, 625, 629, 632, 643, 645, 653, 657, 660, 670, 670, 674, 689, 690, 690, 691, 953, 953, 954, 959, 1235, 1244, 1254, 1299, 1308, 1315, 1320, 1359], "highest_longitudinal_frequency_at_gamma_cm-1": 1361, "frequencies_at_zone_boundary_cm-1": {"q = (0, 1/2, 0)": [41, 41, 66, 66, 106, 106, 109, 109, 113, 113, 146, 146, 148, 148, 159, 159, 165, 165, 173, 173, 176, 176, 183, 183, 202, 202, 254, 254, 257, 257, 264, 264, 267, 267, 271, 271, 283, 283, 291, 291, 293, 293, 311, 311, 320, 320, 324, 324, 325, 325, 336, 336, 345, 345, 357, 357, 360, 360, 382, 382, 383, 383, 405, 405, 440, 440, 460, 460, 471, 471, 481, 481, 482, 482, 509, 509, 549, 549, 580, 580, 610, 610, 638, 638, 644, 644, 660, 660, 664, 664, 671, 671, 689, 689, 691, 691, 953, 953, 957, 957, 1250, 1250, 1296, 1296, 1318, 1318, 1352, 1352], "q = (1/2, 0, 0)": [57, 57, 83, 83, 85, 85, 119, 119, 124, 124, 139, 139, 146, 146, 148, 148, 162, 162, 171, 171, 177, 177, 191, 191, 229, 229, 232, 232, 242, 242, 247, 247, 258, 258, 269, 269, 289, 289, 303, 303, 305, 305, 318, 318, 325, 325, 326, 326, 335, 335, 337, 337, 355, 355, 358, 358, 367, 367, 368, 368, 379, 379, 380, 380, 441, 441, 473, 473, 473, 473, 478, 478, 480, 480, 517, 517, 542, 542, 571, 571, 618, 618, 636, 636, 640, 640, 664, 664, 666, 666, 672, 672, 690, 690, 690, 690, 953, 953, 956, 956, 1245, 1245, 1263, 1263, 1343, 1343, 1361, 1361], "q = (1/2, 1/2, 0)": [66, 66, 72, 72, 96, 96, 99, 99, 133, 133, 139, 139, 158, 158, 161, 161, 173, 173, 176, 176, 176, 176, 178, 178, 195, 195, 216, 216, 258, 258, 259, 259, 261, 261, 264, 264, 294, 294, 297, 297, 309, 309, 323, 323, 323, 323, 324, 324, 333, 333, 338, 338, 352, 352, 359, 359, 365, 365, 373, 373, 377, 377, 379, 379, 454, 454, 459, 459, 473, 473, 480, 480, 488, 488, 501, 501, 544, 544, 574, 574, 620, 620, 634, 634, 648, 648, 661, 661, 664, 664, 671, 671, 690, 690, 690, 690, 954, 954, 955, 955, 1247, 1247, 1264, 1264, 1350, 1350, 1351, 1351], "q = (1/2, 0, 1/2)": [146, 146, 167, 167, 170, 170, 172, 172, 181, 181, 184, 184, 190, 190, 198, 198, 210, 210, 222, 222, 223, 223, 230, 230, 244, 244, 254, 254, 267, 267, 274, 274, 293, 293, 299, 299, 306, 306, 314, 314, 328, 328, 333, 333, 341, 341, 353, 353, 355, 355, 365, 365, 366, 366, 369, 369, 381, 381, 408, 408, 439, 439, 450, 450, 471, 471, 481, 481, 485, 485, 515, 515, 519, 519, 521, 521, 573, 573, 587, 587, 614, 614, 622, 622, 626, 626, 634, 634, 639, 639, 647, 647, 767, 767, 767, 767, 938, 938, 942, 942, 1208, 1208, 1212, 1212, 1245, 1245, 1250, 1250], "q = (0, 0, 1/2)": [148, 149, 155, 161, 171, 172, 173, 178, 179, 183, 184, 185, 187, 189, 195, 200, 210, 214, 216, 218, 219, 227, 237, 240, 243, 245, 252, 260, 268, 269, 270, 271, 285, 290, 293, 303, 309, 314, 318, 319, 324, 325, 330, 332, 340, 342, 344, 353, 357, 359, 362, 362, 363, 365, 371, 377, 380, 398, 400, 406, 414, 437, 460, 462, 467, 475, 481, 483, 486, 491, 508, 510, 510, 521, 523, 534, 556, 581, 584, 592, 613, 618, 622, 622, 627, 629, 630, 633, 639, 640, 643, 651, 766, 767, 768, 768, 937, 939, 941, 942, 1208, 1208, 1211, 1214, 1242, 1246, 1251, 1252], "q = (1/2, 1/2, 1/2)": [149, 149, 166, 166, 167, 167, 169, 169, 186, 186, 188, 188, 189, 189, 196, 196, 214, 214, 223, 223, 224, 224, 226, 226, 239, 239, 253, 253, 269, 269, 282, 282, 284, 284, 307, 307, 313, 313, 314, 314, 325, 325, 328, 328, 332, 332, 354, 354, 357, 357, 365, 365, 369, 369, 372, 372, 376, 376, 406, 406, 445, 445, 445, 445, 476, 476, 476, 476, 488, 488, 516, 516, 518, 518, 519, 519, 576, 576, 584, 584, 617, 617, 620, 620, 626, 626, 634, 634, 642, 642, 644, 644, 767, 767, 767, 767, 938, 938, 942, 942, 1208, 1208, 1212, 1212, 1246, 1246, 1250, 1250], "q = (0, 1/2, 1/2)": [152, 152, 160, 160, 168, 168, 174, 174, 177, 177, 185, 185, 191, 191, 199, 199, 212, 212, 221, 221, 223, 223, 230, 230, 249, 249, 261, 261, 263, 263, 275, 275, 282, 282, 310, 310, 314, 314, 316, 316, 325, 325, 329, 329, 332, 332, 352, 352, 359, 359, 362, 362, 364, 364, 367, 367, 388, 388, 409, 409, 424, 424, 463, 463, 470, 470, 484, 484, 489, 489, 508, 508, 519, 519, 523, 523, 566, 566, 592, 592, 617, 617, 620, 620, 628, 628, 632, 632, 640, 640, 647, 647, 766, 766, 768, 768, 938, 938, 942, 942, 1208, 1208, 1212, 1212, 1244, 1244, 1252, 1252]}, "dispersion_cm-1": {"(ζ, 0, 0)": {"ζ = 0": [0, 0, 0, 71, 91, 98, 122, 124, 125, 129, 130, 148, 151, 153, 155, 160, 165, "…", 1308, 1315, 1320, 1359, 1361], "ζ = 1/4*": [29, 44, 73, 74, 84, 89, 119, 121, 124, 126, 128, 135, 148, 151, 153, "…", 1287, 1326, 1341, 1358, 1362], "ζ = 1/2": [57, 57, 83, 83, 85, 85, 119, 119, 124, 124, 139, 139, 146, 146, 148, 148, 162, 162, 171, 171, 177, 177, 191, 191, 229, 229, 232, 232, 242, 242, "…", 956, 956, 1245, 1245, 1263, 1263, 1343, 1343, 1361, 1361]}, "(0, ζ, 0)": {"ζ = 0": [0, 0, 0, 71, 91, 98, 122, 124, 125, 129, 130, 150, 151, 153, 155, 160, 165, "…", 1299, 1308, 1320, 1344, 1359], "ζ = 1/4*": [21, 33, 56, 60, 98, 98, 102, 116, 121, 137, 144, 149, 151, 152, 157, "…", 1298, 1311, 1320, 1347, 1357], "ζ = 1/2": [41, 41, 66, 66, 106, 106, 109, 109, 113, 113, 146, 146, 148, 148, 159, 159, 165, 165, 173, 173, 176, 176, 183, 183, 202, 202, 254, 254, 257, 257, "…", 957, 957, 1250, 1250, 1296, 1296, 1318, 1318, 1352, 1352]}, "(0, 0, ζ)": {"ζ = 0": [0, 0, 0, 71, 91, 98, 122, 124, 126, 129, 130, 148, 151, 153, 155, 160, 165, "…", 1299, 1308, 1315, 1320, 1359], "ζ = 1/4*": [94, 98, 144, 148, 149, 150, 150, 153, 157, 160, 166, 174, 176, 178, 185, "…", 1253, 1258, 1273, 1276, 1292], "ζ = 1/2": [148, 149, 155, 161, 171, 172, 173, 178, 179, 183, 184, 185, 187, 189, 195, "…", 1214, 1242, 1246, 1251, 1252]}}, "density_of_states": {"bin_width_cm-1": 100, "percent_of_modes": [1, 16, 16, 22, 10, 8, 12, 3, 0, 4, 0, 0, 6, 1]}, "mean_frequency_cm-1": 459, "mean_frequency_by_element_cm-1": {"Ni": 233, "Ga": 232, "B": 899, "O": 507}, "debye_temperature_of_the_mean_frequency_K": 881, "widest_gap_cm-1": 249, "branch_groups": [{"branches": 80, "range_cm-1": [0, 593], "kinetic_energy_percent": {"O": 52, "Ni": 30, "Ga": 15}}, {"branches": 12, "range_cm-1": [603, 677], "kinetic_energy_percent": {"O": 92}}, {"branches": 4, "range_cm-1": [689, 768], "kinetic_energy_percent": {"B": 74, "O": 26}}, {"branches": 4, "range_cm-1": [937, 959], "kinetic_energy_percent": {"O": 99}}, {"branches": 8, "range_cm-1": [1208, 1362], "kinetic_energy_percent": {"B": 73, "O": 26}}], "zero_point_energy_meV_per_atom": 85.4, "vibrational_free_energy_meV_per_atom": {"50 K": 85, "100 K": 85, "200 K": 79, "298 K": 66, "600 K": -5, "1000 K": -151}, "vibrational_entropy_J_per_K_mol_atoms": {"50 K": 0.5, "100 K": 2.7, "200 K": 9.1, "298 K": 15.1, "600 K": 29.0, "1000 K": 40.8}, "isochoric_heat_capacity_J_per_K_mol_atoms": {"50 K": 1.4, "100 K": 5.7, "200 K": 13.0, "298 K": 17.1, "600 K": 22.0, "1000 K": 23.8}, "isochoric_specific_heat_at_298_K_J_per_g_K": 0.554, "mean_on_site_force_constant_N_per_m": {"Ni": 219, "Ga": 272, "B": 609, "O": 295}, "rms_displacement_along_one_axis_at_298_K_Å": {"Ni": 0.063, "Ga": 0.061, "B": 0.064, "O": 0.068}, "rms_displacement_along_one_axis_at_0_K_Å": {"Ni": 0.038, "Ga": 0.036, "B": 0.049, "O": 0.051}, "rms_displacement_by_axis_at_298_K_Å": {"Ni": {"a": 0.062, "b": 0.06, "c": 0.067}, "Ga": {"a": 0.058, "b": 0.066, "c": 0.058}, "B": {"a": 0.062, "b": 0.06, "c": 0.068}, "O": {"a": 0.065, "b": 0.064, "c": 0.075}}}, "ground_state": {"method": "r²SCAN+U", "program": "dft", "energy_above_hull_meV_per_atom": 0, "magnetic_order": "antiferromagnetic"}, "notes_on_the_results": {"notes": ["The zone's boundary is listed only where a wave doubles the cell. The softest mode there has 43% of its kinetic energy on Ni, 28% on O and 26% on Ga, and moves the atoms mostly along c.", "The forces are those of its calculated antiferromagnetic order at 0 K."]}, "run_times": {"this_property": ["r²SCAN+U single point, 210 runs (spin-polarised): from 23 s (36 atoms, 48 k-points) to 5.4 min (144 atoms, 12 k-points) on 16 vCPUs, summing to 6.0 h.", "PBEsol+U single point (36 atoms, 28 k-points, spin-polarised): 29 s on 4 vCPUs (AMD EPYC).", "PBEsol+U single point (36 atoms, 108 k-points, spin-polarised): 23 s on 16 vCPUs (AMD EPYC).", "PBEsol+U relaxation (36 atoms, 28 k-points, spin-polarised, 5 steps): 15 s on 16 vCPUs (AMD EPYC).", "PBEsol+U single point with band energies, 2 runs (36 atoms, 108 k-points, spin-polarised): 31 s (bands at 41 k-points) and 50 s (bands at 86 k-points) on 16 vCPUs (AMD EPYC).", "PBEsol+U DFPT permittivity and Born charges with their ground state (36 atoms, 28 k-points, further k-points of its own for the field's response, spin-polarised): 93 s on 16 vCPUs (AMD EPYC).", "phonopy, phonon spectrum and thermal properties from given force constants (36 atoms): 9 s on 4 vCPUs (AMD EPYC).", "phonopy, phonon density of states from given force constants (36 atoms): 4 s on 4 vCPUs (AMD EPYC).", "phonopy, phonon dispersion from given force constants (36 atoms): 3 s on 4 vCPUs (AMD EPYC).", "Together these used 96 vCPU-hours."]}}